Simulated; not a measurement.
{"formula": "V2CAs", "space_group": "P6_3/mmc", "property": "relaxed structure and ground state", "method": {"name": "HSEsol", "program": "dft", "in_general": "The crystal is relaxed with density functional theory in a plane-wave PAW code, using HSEsol, a hybrid of PBEsol with a quarter of exact exchange at short range, with spin. DFT starts from a learned potential's guess (PET-MAD or PET-OMat) where that lies near the starting structure, and from the starting structure too where the guess goes far. A few collinear magnetic orders are tried wherever a moment survives, and the relaxation keeps the starting symmetry unless such an order lowers it. All this is at 0 K, for perfectly ordered crystals, without zero-point energy, spin–orbit coupling, a Hubbard U or long-range dispersion forces. Here r²SCAN relaxes each crystal first and searches its magnetic orders. HSEsol then relaxes it again on a coarser k-mesh, and its energy is corrected to the usual mesh by the change that r²SCAN shows between the two. In HSE06, where we tested it, that leaves an error of about 2 meV per atom in an insulator, and up to 20 in a metal. Where both functionals give a crystal no moments and a gap of over 0.15 eV, and r²SCAN shows that the coarser mesh displaces its structure, that is corrected in the same way.", "caveats": ["HSEsol keeps HSE06's screening length, which HSE06's authors chose partly by its agreement with 13 solids' measured band gaps."]}, "notes": ["HSEsol began from r²SCAN's result, and ran on a coarser k-mesh. Its energy is corrected to the usual mesh by the change that r²SCAN shows between the two, which in a metal leaves it uncertain by 5 to 20 meV per atom."], "values": {"volume_Å3_per_atom": 11.23, "density_g_per_cm3": 6.98, "formation_energy_eV_per_atom": -0.704, "band_gap_eV": 0.0, "magnetic_order": "none"}, "structure": {"cell": {"a": 3.061, "c": 11.071}, "sites": [["V", "4f", "1/3", "2/3", 0.592], ["C", "2a", 0, 0, 0], ["As", "2c", "1/3", "2/3", 0.25]], "relaxed_in": "HSEsol", "starting_structure": "a calculated one from the Materials Project", "before_relaxation": {"space_group": "P6_3/mmc", "cell": {"a": 3.114, "c": 11.252}, "sites": [["V", "4f", "1/3", "2/3", 0.5919], ["C", "2a", 0, 0, 0], ["As", "2c", "1/3", "2/3", 0.25]]}}, "notes_on_the_results": {"notes": ["Relaxed V₂CAs: space group P6_3/mmc, 8 atoms in the primitive cell, 11.23 Å³ per atom, 6.98 g/cm³", "Neighbours: V has 3 C at 2.04 Å, 3 As at 2.49 Å and 9 V (3 at 2.70 and 6 at 3.06 Å) [VC₃As₃ octahedron, angles 76 to 97°]. C has 6 V at 2.04 Å. As has 6 V at 2.49 Å.", "Formation energy: −0.704 eV per atom, from bcc V (space group Im-3m, ferromagnetic in the lowest state that our search found in HSEsol, unlike the real metal), graphite (space group P6_3/mmc) and black As (space group Cmce; HSEsol puts this form 19 meV per atom lower than grey As).", "Magnetism: no moments. No lower state with moments came from a search in r²SCAN, or from a start with high spins in HSEsol.", "r²SCAN had relaxed the crystal to 11.77 Å³ per atom.", "Band gap (HSEsol): none, so it is a metal."]}, "run_times": {"this_calculation": ["r²SCAN single point, 12 runs (8 atoms): from 4 s (192 k-points) to 13 s (484 k-points, spin-polarised, light settings) on 4 vCPUs (AMD EPYC), summing to 92 s.", "r²SCAN single point, 2 runs (16 atoms, 288 k-points, spin-polarised, light settings): 10 to 12 s each on 16 vCPUs (AMD EPYC).", "r²SCAN relaxation (8 atoms, 576 k-points, 5 steps): 10 s on 4 vCPUs (AMD EPYC).", "HSEsol single point, 3 runs (8 atoms, 192 k-points): from 23 s to 78 s (spin-polarised) on 16 vCPUs (AMD EPYC), summing to 2.5 min.", "HSEsol relaxation (8 atoms, 192 k-points, 5 steps): 92 s on 16 vCPUs (AMD EPYC).", "Together these used 78 vCPU-minutes."]}}